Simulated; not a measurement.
{"formula": "TiB", "space_group": "Pnma", "property": "the formation energy and the cohesive energy", "method": {"name": "the RPA on formation and cohesion, starting from the crystal as relaxed in r²SCAN", "program": "VASP 6.6.1", "as_run": ["VASP calculated the energy by the RPA, with exact exchange, on r²SCAN's orbitals, for the structure that r²SCAN relaxed, and moved no atom."], "by_quantity": ["formation energy: RPA; from hcp Ti", "cohesive energy: RPA"], "in_general": "Exact exchange plus correlation in the random-phase approximation (RPA), on r²SCAN's orbitals, for the relaxed crystal, its elements and most free atoms, without vibrations. It takes metals and magnets. In our tests it missed 41 measured formation enthalpies by 0.05 eV per atom on average, and r²SCAN by 0.07. Twelve light insulators' cohesive energies were 0.1 to 0.4 eV per atom below the measurements in Goldzak et al. (2022). VASP gives the exchange and correlation energies. In a second check, our DFT code repeats them for the crystal and most elements, but no free atom. Our own scripts combine and extrapolate runs with several cutoffs, k-meshes, boxes and frozen cores.", "caveats": ["The error is judged from the changes with the k-mesh and from tests against a second program. The cohesive energy's error also has an allowance for the free atoms, which is largest, and partly a guess, for an open d shell. Both errors leave out the RPA's own error.", "The RPA's orbitals, r²SCAN's and not PBEsol's, were chosen here partly because they matched measured energies and volumes slightly better, in tests that may have included this crystal."]}, "notes": ["VASP calculated the energy by the RPA, with exact exchange, on r²SCAN's orbitals, for the structure that r²SCAN relaxed, and moved no atom.", "The error is judged from the changes with the k-mesh and from tests against a second program. The cohesive energy's error also has an allowance for the free atoms, which is largest, and partly a guess, for an open d shell. Both errors leave out the RPA's own error. Between two forms of one formula the elements cancel, which usually leaves an error of 0.01 to 0.025 eV per atom. The calculations went as far as 60 k-points for TiB."], "structure": {"cell": {"a": 6.102, "b": 3.048, "c": 4.557}, "sites": [["Ti", "4c", 0.1776, 0.25, 0.1225], ["B", "4c", 0.0301, 0.25, 0.5995]], "relaxed_in": "r²SCAN", "starting_structure": "a measured one from the Crystallography Open Database"}, "values": {"formation_energy_by_the_RPA_in_eV_per_atom": "-0.84 (from hcp Ti)", "cohesive_energy_by_the_RPA_in_eV_per_atom": 5.93}, "notes_on_the_results": {"notes": ["Formation energy by the RPA: −0.84 ± 0.03 eV per atom, from hcp Ti (space group P6_3/mmc) and α-rhombohedral B (space group R-3m), whose energies were found beforehand. Solid Ti and B are as r²SCAN+rVV10 relaxed them.", "r²SCAN itself gives a formation energy of −0.893 eV per atom, from ω-Ti (space group P6/mmm, lower in r²SCAN than its usual form). From the RPA's forms of the elements it would give about −0.90.", "Cohesive energy by the RPA: 5.93 ± 0.31 eV per atom, from free atoms, without zero-point motion. For comparison, it gives 4.6 ± 0.6 for hcp Ti and 5.59 for α-rhombohedral B, in eV per atom.", "r²SCAN itself gives a cohesive energy of 6.33 eV per atom. On the same structure as the RPA, exact exchange alone gives 2.0 eV per atom."], "on_the_method": {"uncertainty_of_the_calculation": {"formation energy": "0.03 eV per atom", "cohesive energy": "0.31 eV per atom"}}}, "run_times": {"this_calculation": ["Choice of k-meshes: 1 s on 4 vCPUs (Intel Xeon).", "VASP, r²SCAN ground state (8 atoms, 3,456 k-points): 8.2 min on 16 vCPUs (AMD EPYC).", "VASP, RPA@r²SCAN total energy with its ground state (8 atoms, 12 k-points, 460 eV cutoff, all bands, 307 eV response cutoff): 11 min on 32 vCPUs (Intel Xeon).", "VASP, RPA@r²SCAN total energy at reduced cutoffs with its ground state, 2 runs (8 atoms, 380 eV cutoff, bands to 220 eV, 150 eV response cutoff): 1.7 min (12 k-points) and 6.7 min (24 k-points) on 16 vCPUs (AMD EPYC).", "VASP, RPA@r²SCAN total energy at reduced cutoffs with its ground state (8 atoms, 60 k-points, 380 eV cutoff, bands to 220 eV, 150 eV response cutoff): 13 min on 32 vCPUs (Intel Xeon).", "Together these used 17 vCPU-hours."]}}